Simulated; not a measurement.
{"formula": "MgGeO3", "space_group": "C2/c", "property": "point defect", "of": {"defect": "Li on Mg's site", "site": ["Mg", "4e", 0, 0.7305, 0.25]}, "method": {"name": "HSE06 supercell at one k-point, with the atoms held where r²SCAN left them after a search in PBEsol, and corrected for its size", "program": "VASP 6.6.1, with our DFT code for the band gap and the permittivities, and pydefect 0.10.1 for the correction", "known_error": "Only two deep acceptors' levels were checked, which were 0.06 and 0.13 eV deeper than measured; it binds localised holes less deeply than our study in r²SCAN, by up to 2 eV in the widest gaps."}, "notes": ["The remaining notes are on the crystal's structure and ground state.", "The gap in r²SCAN is typically 20 to 30% too narrow, by our tests."], "caution": "Some of these results are doubtful; see the notes after them.", "values": {"stable_charges": null, "transition_levels": null}, "structure": {"cell": {"a": 9.604, "b": 8.931, "c": 5.163, "beta": 100.84}, "sites": [["Mg", "4e", 0, 0.0926, 0.25], ["Mg", "4e", 0, 0.7305, 0.25], ["Ge", "8f", 0.1997, 0.4052, 0.29], ["O", "8f", 0.116, 0.0904, 0.6309], ["O", "8f", 0.1172, 0.2566, 0.1182], ["O", "8f", 0.1389, 0.4302, 0.5981]], "relaxed_in": "r²SCAN", "starting_structure": "a measured one from the Crystallography Open Database"}, "ground_state": {"method": "r²SCAN", "program": "our DFT code", "energy_above_hull_meV_per_atom": 0, "magnetic_order": "none"}, "notes_on_the_results": {"notes": ["Charges from +1 to −1 were calculated, in a supercell of 80 atoms whose images lie 10.0 Å apart. There, at one mean-value k-point, away from Γ, VASP relaxed seven defect structures with PBEsol, and then, with r²SCAN, the best at each charge that the defect held. A relaxation stops, often at its first step in the second functional, once it is predicted to gain under 4 meV more in the first or 8 meV in the second, and that gain is counted. One that runs out of steps may have up to 50 meV left. The size correction (after Kumagai and Oba) uses a static permittivity of 7.5 to 9.0 by axis. Of two sites it is on the one that is lowest at a charge of −1, by 0.12 eV in PBEsol. Its other charges were started only there, and on another site its levels may differ.", "VASP then ran HSE06 on three of the defect's structures and on the perfect cell, with the atoms held. Those are the states that were stable in r²SCAN or might become so, and the hybrid hasn't tested any other charge. The valence-band top is the perfect cell's highest level, moved by r²SCAN's step from its k-point to the true top, and the gap of 4.6 eV is HSE06's by our DFT code.", "Its levels in HSE06 aren't settled, since not every run finished soundly.", "Counting from the valence-band top, the study from r²SCAN's energies, in the same gap, has (0/−1) at 1.45 eV. That study's energy at a charge of 0 isn't plain r²SCAN's, whose self-interaction tends to spread a carrier. The trapped hole's energy is taken from its orbital, as calculated in the same structure without that carrier.", "These further numbers aren't settled. By HSE06's own states, at 0 and −1, (0/−1) lies 0.87 eV above the valence-band top."]}, "run_times": {"this_property": ["Our DFT code, r²SCAN single point (20 atoms, 48 k-points): 9 s on 4 vCPUs (AMD EPYC).", "Our DFT code, HSE06 single point with band energies (20 atoms, 30 k-points, bands at 1 k-point): 48 s on 16 vCPUs (AMD EPYC).", "Our DFT code, r²SCAN single point with band energies (20 atoms, 90 k-points, bands at 4 k-points): 15 s on 4 vCPUs (AMD EPYC).", "Our DFT code, r²SCAN DFPT Γ-point phonons, permittivity and Born charges with their ground state (20 atoms, 48 k-points, further k-points of its own for the field's response): 42 s on 16 vCPUs (AMD EPYC).", "pydefect, finite-size charge corrections, 17 runs: 2 s each on 4 vCPUs, summing to 34 s.", "Its runs, timed or not, include those on the perfect crystal, and the semilocal search for the defect's structures."]}}